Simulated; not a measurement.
{"formula": "BaEu2ZnO5", "space_group": "Pnma", "property": "a calculation that gave no result", "of": "the electronic and static permittivities, Born charges and optical vibrations at Γ", "method": {"name": "the dielectric response, starting from the crystal as relaxed in r²SCAN0", "program": "our DFT code", "in_general": "Perturbation theory gives the electronic permittivity and, except in most magnets, the Born charges. Where it can't take the ground state's functional, another stands in. Harmonic vibrations give the ions' part. Against measurements, r²SCAN's electronic permittivity was typically 5% off (HSE06's 2%), at worst 31% high or 66% low, and the top frequency 3%. Across 120 crystals, r²SCAN's static permittivity was typically 4% off below 20, and 21% above. Our DFT code gives the electrons' response and force constants. A repeat uses VASP. Our own scripts take slopes where runs give only forces or Berry phases, impose symmetry and sum rules, find the modes, and apply Gonze and Lee's formulas."}, "notes": ["Its times may leave out other runs that it had begun."], "structure": {"cell": {"a": 12.468, "b": 5.757, "c": 7.157}, "sites": [["Ba", "4c", 0.0997, 0.25, 0.0744], ["Eu", "4c", 0.2086, 0.25, 0.6179], ["Eu", "4c", 0.426, 0.25, 0.8966], ["Zn", "4c", 0.3503, 0.25, 0.3073], ["O", "4c", 0.4012, 0.25, 0.5673], ["O", "8d", 0.0659, 0.5054, 0.6676], ["O", "8d", 0.2252, 0.004, 0.3538]], "relaxed_in": "r²SCAN0", "starting_structure": "a measured one from the Crystallography Open Database"}, "notes_on_the_results": {"notes": ["The electrons did not reach self-consistency."]}, "run_times": {"this_calculation": ["Our DFT code, r²SCAN single point, 3 runs (72 atoms, spin-polarised): from 27 s (8 k-points) to 1.8 min (64 k-points) on 16 vCPUs (AMD EPYC), summing to 3.5 min.", "Our DFT code, r²SCAN relaxation (72 atoms, 24 k-points, spin-polarised, 6 steps): 1.8 min on 16 vCPUs (AMD EPYC).", "Our DFT code, r²SCAN single point with band energies, 2 runs (72 atoms, 48 k-points, spin-polarised): 2.7 min (bands at 22 k-points) and 4.0 min (bands at 72 k-points) on 16 vCPUs (AMD EPYC).", "Our DFT code, r²SCAN single point with Berry-phase polarisation, 15 runs (72 atoms, 72 k-points, spin-polarised): 12 to 83 min each on 32 vCPUs, summing to 13 h.", "Our DFT code, r²SCAN single point with Berry-phase polarisation, with its SCF unconverged, 38 runs (72 atoms, 72 k-points, spin-polarised): 29 min to 2.2 h each on 32 vCPUs, summing to 39 h.", "Together these used 1670 vCPU-hours."]}}